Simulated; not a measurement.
{"formula": "AlPoCl", "space_group": "Pnnm", "property": "electric field gradients and quadrupole couplings", "method": {"name": "r²SCAN+rVV10", "program": "dft", "known_error": "In our tests on 74 crystals, 83 quadrupole couplings of various elements lay typically 10% from the measured ones, and within 25% four times in five, though small ones can be far off."}, "notes": ["The gradients are for atoms at rest. Vzz is the tensor's principal value of largest size. A coupling is the size of eQVzz/h, for the isotope's tabulated quadrupole moment Q (Stone, IAEA, INDC(NDS)-0833, 2021).", "Spin–orbit coupling is left out, which can move the gradients at and beside Po. In our tests it moved some heavy elements' by next to nothing, and Bi's in Bi₂Se₃ by over half.", "We haven't compared a gradient at Po with measurement, so the known error doesn't cover it.", "The remaining notes are on the crystal's structure and ground state.", "Nearly all the compounds of Po from which the hull is built are copies of like elements' compounds, so a missing competing phase is likelier than usual.", "Without spin–orbit coupling, the gap in r²SCAN+rVV10 of a compound of Pb, Bi or Po can be far wider than the real one, as it is in PbTe and Bi₂Te₃.", "With spin–orbit coupling a gap in r²SCAN+rVV10 is usually too narrow, so it needn't be nearer the real one than the gap without."], "structure": {"cell": {"a": 5.969, "b": 14.698, "c": 4.211}, "sites": [["Al", "4g", 0.0298, 0.1828, 0], ["Po", "4g", 0.243, 0.3474, 0], ["Cl", "4g", 0.2613, 0.0719, 0]], "relaxed_in": "r²SCAN+rVV10", "starting_structure": "a guess, made by putting other elements into another crystal's structure, with its cell estimated from like compounds, by learned potentials and a fit to DFT's volumes"}, "values": {"sites": {"Al": {"Vzz_1e21_V_per_m2": -1.04, "asymmetry": 0.77, "isotope": "27Al", "quadrupole_coupling_size_MHz": 3.67, "highest_NQR_line_MHz": 1.01}, "Po": {"Vzz_1e21_V_per_m2": -26.1, "asymmetry": 0.12}, "Cl": {"Vzz_1e21_V_per_m2": 11.9, "asymmetry": 0.04, "Vzz_axis": "towards a neighbouring Al", "isotope": "35Cl", "quadrupole_coupling_size_MHz": 23.5, "highest_NQR_line_MHz": 11.8}}}, "ground_state": {"method": "r²SCAN+rVV10", "program": "dft", "energy_above_hull_meV_per_atom": 5, "magnetic_order": "none"}, "notes_on_the_results": {"notes": ["Among the atoms of Cl, Vzz lies along 2 different directions.", "By Löwdin's projections, Cl's p orbital along the axis of Vzz holds 1.68 electrons, and the two across it 1.90 each on average. These counts move charge from anions to cations, so they compare only between sites with like neighbours, and to about 0.03 electron. In our tests such counts followed large changes of a gradient, but not always those of about 10%."]}, "run_times": {"this_property": ["r²SCAN+rVV10 single point with electric field gradients (12 atoms, 100 k-points): 35 s on 4 vCPUs (Intel Xeon).", "r²SCAN+rVV10 single point (12 atoms, 100 k-points): 49 s on 4 vCPUs (Intel Xeon).", "Together these used 5.6 vCPU-minutes."]}}